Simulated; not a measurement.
{"formula": "TiRuPtGa", "space_group": "I-4m2", "property": "electric field gradients and quadrupole couplings", "method": {"name": "r²SCAN", "program": "dft", "known_error": "These runs use's own PAW data, which differ from the ground state's."}, "notes": ["The gradients are for atoms at rest. Vzz is the tensor's principal value of largest size. A coupling is the size of eQVzz/h, for the isotope's tabulated quadrupole moment Q (Stone, IAEA, INDC(NDS)-0833, 2021).", "Spin–orbit coupling is left out, which can move the gradients at and beside Pt. In our tests it moved some heavy elements' by next to nothing, and Bi's in Bi₂Se₃ by over half.", "We haven't compared a gradient at Pt with measurement, so the known error doesn't cover it."], "caution": "Some of these results are doubtful; see the notes after them.", "values": {"sites": {"Ti": {"Vzz_1e21_V_per_m2": -0.89, "asymmetry": 0.0, "isotope": "49Ti", "quadrupole_coupling_size_MHz": 5.33, "highest_NQR_line_MHz": 1.14}, "Ru": {"Vzz_1e21_V_per_m2": 4.45, "asymmetry": 0.0, "isotope": "101Ru", "quadrupole_coupling_size_MHz": 49.5, "highest_NQR_line_MHz": 14.8}, "Pt": {"Vzz_1e21_V_per_m2": 14.1, "asymmetry": 0.0, "Vzz_axis": "along c"}, "Ga": {"Vzz_1e21_V_per_m2": 0.45, "asymmetry": 0.0, "isotope": "69Ga", "quadrupole_coupling_size_MHz": 1.85, "highest_NQR_line_MHz": 0.926}}}, "structure": {"cell": {"a": 4.096, "c": 6.867}, "sites": [["Ti", "2a", 0, 0, 0], ["Ru", "2c", 0, 0.5, 0.25], ["Pt", "2d", 0, 0.5, 0.75], ["Ga", "2b", 0, 0, 0.5]], "relaxed_in": "r²SCAN", "starting_structure": "a calculated one from the Alexandria database"}, "ground_state": {"method": "r²SCAN", "program": "dft", "energy_above_hull_meV_per_atom": 0, "magnetic_order": "none"}, "notes_on_the_results": {"notes": ["By Löwdin's projections in the DFT code, Pt's d orbitals hold 8.89 electrons, and dxy + dx²−y² − (dxz + dyz)/2 − dz² is −0.06, with z along the axis of Vzz. These counts move charge from anions to cations, so they compare only between sites with like neighbours, and to about 0.03 electron. A positive imbalance makes Vzz more positive, but uneven p orbitals, which aren't counted, often outweigh it.", "The gradient at Pt is what is left of large parts that cancel.", "At Ti, Ru and Ga, a coarser mesh of k-points may change the gradient by up to a quarter, or by 0.04 × 10²¹ V/m² where it is small.", "The remaining notes are on the crystal's structure and ground state.", "The crystal's relaxation began in space group F-43m with 4 atoms in the primitive cell, and didn't keep that symmetry."]}, "run_times": {"this_property": ["r²SCAN single point with electric field gradients (16 atoms, 768 k-points): 81 s on 4 vCPUs (Intel Xeon).", "r²SCAN single point with electric field gradients on a coarser k-mesh as a check (16 atoms, 360 k-points): 76 s on 4 vCPUs (Intel Xeon).", "r²SCAN single point (16 atoms, 1,024 k-points): 47 s on 16 vCPUs (Intel Xeon).", "Together these used 23 vCPU-minutes."]}}